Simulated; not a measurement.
{"formula": "Sr2InRuO6", "space_group": "C2/m", "property": "altermagnetism and spin splitting", "method": {"name": "r²SCAN", "program": "dft", "known_error": "Its classing of a given order agreed with a second analysis for all 137 antiferromagnets in our tests, so it is as sure as the calculated order and structure."}, "notes": ["These values belong to the calculated collinear order, which may well not be the real one, and another order would have others.", "The remaining notes are on the crystal's structure and ground state.", "r²SCAN can choose the wrong magnetic order, or give one to a crystal that really has none."], "caution": "The crystal's structure or ground state is in some doubt; see the notes after the results.", "values": {"is_altermagnet": false, "largest_spin_moment_within_a_sphere_μB": 1.59}, "structure": {"cell": {"a": 9.804, "b": 5.669, "c": 5.749, "beta": 125.32}, "sites": [["Sr", "4i", 0.2485, 0, 0.7411], ["In", "2a", 0, 0, 0], ["Ru", "2d", 0, 0.5, 0.5], ["O", "4i", 0.2624, 0, 0.1879], ["O", "8j", 0.0411, 0.2593, 0.3043]], "relaxed_in": "r²SCAN", "starting_structure": "a calculated one, made by putting other elements into a structure from the Materials Project or the Crystallography Open Database and relaxing it with the learned potential PET-OMat"}, "ground_state": {"method": "r²SCAN", "program": "dft", "energy_above_hull_meV_per_atom": 0, "magnetic_order": "antiferromagnetic"}, "notes_on_the_results": {"notes": ["In the calculated order, spins are opposed in 2/3 of the Ru–Ru pairs at 5.66 Å and in half at 5.70 Å. The real crystal's pattern can be another.", "It isn't an altermagnet, since a translation takes one spin's atoms to the other's, which makes the two spins' bands the same at every k-point. None of the orders that were searched is one.", "The remaining notes are on the crystal's structure and ground state.", "Without a U, the gap in r²SCAN of a compound with moments on an open d shell can be several times too narrow.", "The ground state leaves out spin–orbit coupling, which is strong on Ru, and can change or remove the moments, and with them the order and any gap."]}}